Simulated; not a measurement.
{"formula": "Ni2Pt2Cu3", "space_group": "C2/m", "property": "magnetocrystalline anisotropy and orbital moments", "method": {"name": "r²SCAN with spin–orbit coupling, in the projected form, by second variation, summed by tetrahedra", "program": "dft", "known_error": "On 20 ferromagnetic metals in our tests, given their measured structures and orders, it had the measured easy direction for 16 and the anisotropy constant within a factor of two for 10, but another order can reverse its sign. r²SCAN has no unique form for spins that can tilt. On 60 random magnets with small cells, in the DFT code but with smearing, older PAW data and coarser k-meshes, the spin–orbit part in its multicollinear form, which we trust less, differed from the projected form's by a median of 21%, and had the other sign for 6. In the projected form, second variation came within 10% of self-consistent runs for 56 of the 58 of those that had both."}, "notes": ["With so heavy an element, second variation can be a third off a self-consistent result.", "The anisotropy is for 0 K, and includes the dipolar energy. We haven't tested the orbital moments against measurements.", "An element's sites are numbered as they come in the structure.", "The remaining notes are on the crystal's structure and ground state.", "r²SCAN can give a metal moments that are too large, or that the real one lacks, and can choose the wrong order."], "caution": "The crystal's structure or ground state is in some doubt; see the notes after the results.", "structure": {"cell": {"a": 8.151, "b": 3.669, "c": 5.882, "beta": 98.21}, "sites": [["Ni", "4i", 0.1426, 0, 0.4337], ["Pt", "4i", 0.4257, 0, 0.2821], ["Cu", "2a", 0, 0, 0], ["Cu", "4i", 0.2876, 0, 0.8565]], "relaxed_in": "r²SCAN", "starting_structure": "a calculated one from the Alexandria database"}, "values": {"anisotropy_constant_MJ_per_m3": 1.89, "anisotropy_energy_meV_per_magnetic_atom": 0.51, "easy_axis": "[0.63 0 1]", "hard_axis": "[−0.86 0 1]", "direction_is_clear_of_the_k_point_error": true, "orbital_moments_μB": {"spins along [0.63 0 1]": {"Ni": -0.002, "Pt": 0.084, "Cu2": -0.005}, "spins along b": {"Ni": 0.019, "Pt": 0.065, "Cu2": 0.0}}}, "ground_state": {"method": "r²SCAN", "program": "dft", "energy_above_hull_meV_per_atom": 46, "magnetic_order": "antiferromagnetic", "kind_of_order_is_decided_in_this_method": false}, "notes_on_the_results": {"notes": ["In the calculated order, spins are parallel out to 4.47 Å, and opposed in all of the Ni–Ni pairs at 5.30 Å and in none at 5.77 Å. The real crystal's pattern can be another.", "Spin–orbit coupling is added to the collinear state by second variation. In r²SCAN the spin moments within atomic spheres are Ni ±0.82, Pt ±0.16 μB.", "The easiest direction is [0.63 0 1]. Spins along b cost 0.51 meV per magnetic atom more, and along [−0.86 0 1], the hardest, 0.66. The barrier between the first two is K = 1.89 MJ/m³, to within about 0.33 from the k-points and how they are summed.", "In meV per magnetic atom, the energy along b less that along [0.63 0 1] is made of +0.340 from spin–orbit coupling in second variation with smearing, +0.180 from removing the smearing and −0.007 from the dipolar fields between the atoms (without a sample's shape). Half the change in each element's spin–orbit energy is Ni −0.275, Pt +0.707, Cu −0.090. That splits what two elements cause together equally between them, and would add up to the first part if second order were exact. The shares leave out what removing the smearing adds, so they are at best a rough guide to which element causes the anisotropy.", "Orbital moments are means over a site's atoms, projected on orthogonalised (Löwdin) atomic orbitals, in second variation, and positive where parallel to the atom's spin.", "The dipolar part is summed over the spin density of the run without spin–orbit coupling. It leaves out each atom's field on itself, taking an atom to be all the points that lie nearest to it.", "In its projected form, r²SCAN sees the spin density only along the direction that is being tested, so a tilt of the spins away from that direction has no exchange field.", "The finest k-mesh has 6,480 points. The directions' energies are summed on it by tetrahedra, which have no smearing but converge more slowly with the k-mesh. The density, the spin and orbital moments and the elements' shares have a Gaussian smearing of 0.1 eV. The PAW data and the cutoff, of 627 eV, are the defaults of the DFT code.", "The remaining notes are on the crystal's structure and ground state.", "The magnetic order is undecided, since the lowest states are too close to rank with confidence."]}, "run_times": {"this_property": ["r²SCAN single point (14 atoms, 240 k-points, spin-polarised): 2.5 min on 8 vCPUs (Intel Xeon).", "NumPy and SciPy, dipolar sum over the spin density: 14 s on 8 vCPUs (Intel Xeon).", "r²SCAN single point with force-theorem magnetic anisotropy, continued from the converged state, 2 runs (14 atoms, 240 k-points, spin-polarised): 25 min (1,920-point k-mesh for the non-self-consistent bands) and 30 min (6,480-point k-mesh for the non-self-consistent bands) on 8 vCPUs (Intel Xeon).", "Together these used 7.7 vCPU-hours."]}}